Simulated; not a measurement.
{"formula": "CeNi2Al3", "space_group": "P6/mmm", "property": "relaxed structure and ground state", "method": {"name": "vdW-DF2", "program": "VASP 6.6.1", "in_general": "The crystal is relaxed with density functional theory in VASP, a plane-wave PAW code, using vdW-DF2, a nonlocal van der Waals functional, with spin. DFT starts from a learned potential's guess (PET-MAD or PET-OMat) where that lies near the starting structure, and from the starting structure too where the guess goes far. A few collinear magnetic orders are tried wherever a moment survives, and the relaxation keeps the starting symmetry unless such an order lowers it. All this is at 0 K, for perfectly ordered crystals, without zero-point energy, spin–orbit coupling or a Hubbard U. VASP gives the energies, forces and stresses, and our own optimiser moves the atoms and the cell, with the stress corrected for the finite cutoff."}, "notes": ["Ce's 4f electrons are in the valence. Functionals often place such levels poorly, and we haven't tested vdW-DF2 on them."], "structure": {"cell": {"a": 5.395, "c": 4.102}, "sites": [["Ce", "1a", 0, 0, 0], ["Ni", "2c", "1/3", "2/3", 0], ["Al", "3g", 0.5, 0, 0.5]], "relaxed_in": "vdW-DF2", "starting_structure": "a calculated one from the Materials Project", "before_relaxation": {"space_group": "P6/mmm", "cell": {"a": 5.25, "c": 4.016}, "sites": [["Ce", "1a", 0, 0, 0], ["Ni", "2c", "1/3", "2/3", 0], ["Al", "3g", 0.5, 0, 0.5]]}}, "values": {"volume_Å3_per_atom": 17.23, "density_g_per_cm3": 5.43, "formation_energy_eV_per_atom": -0.648, "band_gap_eV": 0.0, "magnetic_order": "none"}, "notes_on_the_results": {"notes": ["Relaxed CeNi₂Al₃: space group P6/mmm, 6 atoms in the primitive cell, 17.23 Å³ per atom, 5.43 g/cm³", "Neighbours: Ce has 6 Ni at 3.11 Å and 12 Al at 3.39 Å. Ni has 6 Al at 2.58 Å, 3 Ni at 3.11 Å and 3 Ce at 3.11 Å. Al has 4 Ni at 2.58 Å, 4 Al at 2.70 Å and 4 Ce at 3.39 Å [icosahedron].", "Formation energy: −0.648 eV per atom, from fcc Ce (space group Fm-3m), ferromagnetic fcc Ni (space group Fm-3m) and fcc Al (space group Fm-3m).", "Magnetism: no moments. No lower state came from starting with parallel or opposed spins. The first, coarse run had moments, which died in the relaxation.", "Band gap (vdW-DF2): none, so it is a metal. The density of states at the Fermi level, averaged over about 0.1 eV, is 1.07 per eV per atom."]}, "run_times": {"this_calculation": ["VASP, vdW-DF2 single point, 22 runs: from 2.1 min (6 atoms, 80 k-points, spin-polarised, light settings) to 80 min (12 atoms, 320 k-points, spin-polarised) on 16 vCPUs, summing to 8.3 h.", "The learned potential PET-OMat, finite-difference Hessian to precondition DFT's relaxation, 6 runs: from 9 s to 16 s (both of those: 6 atoms) on 4 vCPUs, summing to 73 s.", "VASP, vdW-DF2 relaxation, 7 runs (spin-polarised): from 24 min (6 atoms, 252 k-points, 3 steps) to 2.6 h (12 atoms, 144 k-points, 10 steps) on 16 vCPUs (AMD EPYC), summing to 9.9 h.", "VASP, vdW-DF2 single point with band energies (6 atoms, 640 k-points, bands at 116 k-points): 2.9 min on 16 vCPUs (AMD EPYC).", "Together these used 291 vCPU-hours."]}}